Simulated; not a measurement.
{"formula": "V6RuIr", "space_group": "Amm2", "property": "electric field gradients and quadrupole couplings", "method": {"name": "r²SCAN", "program": "dft", "known_error": "These runs use's own PAW data, which differ from the ground state's."}, "notes": ["The gradients are for atoms at rest. Vzz is the tensor's principal value of largest size. A coupling is the size of eQVzz/h, for the isotope's tabulated quadrupole moment Q (Stone, IAEA, INDC(NDS)-0833, 2021). A site's number counts its element's sites in the structure's order.", "Spin–orbit coupling is left out, which can move the gradients at and beside Ir. In our tests it moved some heavy elements' by next to nothing, and Bi's in Bi₂Se₃ by over half."], "caution": "Some of these results are doubtful; see the notes after them.", "structure": {"cell": {"a": 4.202, "b": 5.976, "c": 8.427}, "sites": [["V", "2a", 0, 0, 0], ["V", "2b", 0.5, 0, 0.2467], ["V", "4d", 0, 0.2419, 0.2479], ["V", "4e", 0.5, 0.2458, 0.9993], ["Ru", "2a", 0, 0, 0.499], ["Ir", "2b", 0.5, 0, 0.7503]], "relaxed_in": "r²SCAN", "starting_structure": "a calculated one from the Alexandria database"}, "values": {"sites": {"V1": {"Vzz_1e21_V_per_m2": -0.52, "asymmetry": 0.85, "isotope": "51V", "quadrupole_coupling_size_MHz": 0.648, "highest_NQR_line_MHz": 0.128}, "V2": {"Vzz_1e21_V_per_m2": 2.34, "asymmetry": 0.35, "isotope": "51V", "quadrupole_coupling_size_MHz": 2.94, "highest_NQR_line_MHz": 0.621}, "V3": {"Vzz_1e21_V_per_m2": -0.37, "asymmetry": 0.77, "isotope": "51V", "quadrupole_coupling_size_MHz": 0.467, "highest_NQR_line_MHz": 0.094}, "V4": {"Vzz_1e21_V_per_m2": -0.46, "asymmetry": 0.72, "isotope": "51V", "quadrupole_coupling_size_MHz": 0.58, "highest_NQR_line_MHz": 0.117}, "Ru": {"Vzz_1e21_V_per_m2": -4.41, "asymmetry": 0.12, "isotope": "101Ru", "quadrupole_coupling_size_MHz": 49.1, "highest_NQR_line_MHz": 14.7}, "Ir": {"Vzz_1e21_V_per_m2": -5.92, "asymmetry": 0.5, "Vzz_axis": "along b", "isotope": "191Ir", "quadrupole_coupling_size_MHz": 117, "highest_NQR_line_MHz": 60.8}}}, "ground_state": {"method": "r²SCAN", "program": "dft", "energy_above_hull_meV_per_atom": 40, "magnetic_order": "none"}, "notes_on_the_results": {"notes": ["By Löwdin's projections in the DFT code, Ir's d orbitals hold 7.87 electrons, and dxy + dx²−y² − (dxz + dyz)/2 − dz² is 0.00, with z along the axis of Vzz. These counts move charge from anions to cations, so they compare only between sites with like neighbours, and to about 0.03 electron. A positive imbalance makes Vzz more positive, but uneven p orbitals, which aren't counted, often outweigh it.", "The gradient at Ir is less sure than the known error says.", "At V1, V2, V3, V4 and Ru, a coarser mesh of k-points may change the gradient by up to a quarter, or by 0.04 × 10²¹ V/m² where it is small.", "Where the asymmetry is near 1, Vzz's sign and axis say little."]}, "run_times": {"this_property": ["r²SCAN single point with electric field gradients (8 atoms, 3,920 k-points): 4.3 min on 4 vCPUs (Intel Xeon).", "r²SCAN single point with electric field gradients on a coarser k-mesh as a check (8 atoms, 1,728 k-points): 1.7 min on 4 vCPUs (Intel Xeon).", "r²SCAN single point (8 atoms, 900 k-points): 53 s on 4 vCPUs (AMD EPYC).", "Together these used 27 vCPU-minutes."]}}